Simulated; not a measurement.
{"formula": "SnVTe4", "space_group": "C2/m", "property": "magnetic moments under pressure", "method": {"name": "r²SCAN+rVV10, from cells of slightly less and more volume with the shape and atoms relaxed, at 0 K", "program": "dft", "known_error": "In our tests of r²SCAN on three strongly magnetic metals, the net moment's fall with pressure was within 12% of the measured one in two of them, but three times too small in YFe₂, and in 29 crystals whose d ln m/d ln V was 1 or more, another meta-GGA found no magnetic order in half, and typically differed by a factor of two in the rest."}, "notes": ["Its molecules, chains or layers are only weakly bound to one another, so the modulus, and any slope per GPa, is rough.", "The values leave out spin–orbit coupling.", "The remaining notes are on the crystal's structure and ground state.", "r²SCAN+rVV10 can give a metal moments that are too large, or that the real one lacks, and can choose the wrong order."], "values": {"log_moment_slope_with_log_volume": 0.39, "hydrostatic_bulk_modulus_GPa": 31.8}, "structure": {"cell": {"a": 13.092, "b": 3.78, "c": 7.239, "beta": 100.79}, "sites": [["Sn", "2a", 0, 0, 0], ["V", "2d", 0, 0.5, 0.5], ["Te", "4i", 0.1252, 0, 0.3814], ["Te", "4i", 0.3671, 0, 0.1603]], "relaxed_in": "r²SCAN+rVV10", "starting_structure": "a calculated one from the Alexandria database"}, "ground_state": {"method": "r²SCAN+rVV10", "program": "dft", "energy_above_hull_meV_per_atom": 92, "magnetic_order": "antiferromagnetic"}, "notes_on_the_results": {"notes": ["With 2% less and more volume (steps of 0.02 in ln V), and the shape and atoms relaxed, in the same magnetic order, the pressure changes by +0.69 and −0.58 GPa, which is a bulk modulus of 31.8 GPa. Each 1% of volume changes a by 0.60%, b by 0.22% and c by 0.16%, and the angles too.", "The integral of the spin density's size, which is 0.46 μB per atom, changes by −0.80% when squeezed and by +0.77% when stretched, so d ln m/d ln V is 0.39."]}, "run_times": {"this_property": ["r²SCAN+rVV10 relaxation in a fixed cell, 9 runs (12 atoms, 300 k-points, spin-polarised): from 28 s (1 step) to 1.7 min (4 steps) on 16 vCPUs, summing to 7.7 min."]}}